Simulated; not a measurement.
{"formula": "C12H14N4O6", "space_group": "P-1", "property": "orbital make-up of the electronic states", "method": {"name": "r²SCAN+rVV10, with Löwdin's projections of the states", "program": "our DFT code", "known_error": "In our tests on 61 crystals, our DFT code and VASP agreed within 0.05 eV on a centre and 1 point on a share nine times in ten, but another choice of orbitals often changes a share by 10 to 60% of itself, and typically moves a centre by 0.1 eV, or by 0.3 for an early metal's d and 0.7 for a metal's p."}, "notes": ["Our DFT code projects the states on free atoms' orbitals, made orthogonal by Löwdin's method, and our own script averages over energy, so counts and shares are approximate.", "A shell's centre is the mean energy of the middle 80% of its filled states, over all its element's atoms, and its marks are the means around their 10% and 90% points. Its count includes its share of the bonds, so a formally empty shell has one too.", "Energies are from the valence-band top, and states are counted down to −12 eV. A shell may have gaps between its marks, so its centre is a mean and needn't be a level. Weight in a distant band can pull a mark far out, and the centre too.", "The shares of the highest filled and the lowest empty state are means over any states that are degenerate with them. Those within 0.3 eV can differ, since a flatter band nearby can outweigh that state.", "The rest of the states lies in shells that aren't named, such as most elements' outer s, or in no orbital, as between the atoms.", "The remaining notes are on the crystal's structure and ground state.", "In a crystal of molecules, the gap in r²SCAN+rVV10 was typically 35 to 45% narrower than by G₀W₀ in our tests."], "caution": "Some of these results are doubtful; see the notes after them.", "structure": {"cell": {"a": 7.616, "b": 7.906, "c": 11.952, "alpha": 78.5, "beta": 77.62, "gamma": 70.61}, "sites": [["C", "2i", 0.0212, 0.3926, 0.3031], ["C", "2i", 0.0261, 0.7366, 0.492], ["C", "2i", 0.0776, 0.2608, 0.3984], ["C", "2i", 0.1335, 0.7287, 0.9373], ["C", "2i", 0.1421, 0.8307, 0.8182], ["C", "2i", 0.2152, 0.0299, 0.516], ["C", "2i", 0.2184, 0.3244, 0.7521], ["C", "2i", 0.2297, 0.7289, 0.0181], ["C", "2i", 0.2531, 0.4628, 0.5524], ["C", "2i", 0.2945, 0.6063, 0.3491], ["C", "2i", 0.3457, 0.8492, 0.0055], ["C", "2i", 0.3861, 0.0532, 0.313], ["H", "2i", 0.017, 0.0359, 0.7184], ["H", "2i", 0.0485, 0.6375, 0.9522], ["H", "2i", 0.1156, 0.3409, 0.8306], ["H", "2i", 0.1985, 0.6301, 0.2881], ["H", "2i", 0.2253, 0.6353, 0.0975], ["H", "2i", 0.2389, 0.1944, 0.7261], ["H", "2i", 0.3171, 0.9068, 0.5473], ["H", "2i", 0.3307, 0.0317, 0.2421], ["H", "2i", 0.3511, 0.3322, 0.7674], ["H", "2i", 0.359, 0.7147, 0.3306], ["H", "2i", 0.4039, 0.4773, 0.3421], ["H", "2i", 0.4563, 0.1572, 0.2823], ["H", "2i", 0.4841, 0.9284, 0.3475], ["H", "2i", 0.4762, 0.1038, 0.9217], ["O", "2i", 0.0007, 0.9796, 0.8036], ["O", "2i", 0.1024, 0.3951, 0.2024], ["O", "2i", 0.2662, 0.7684, 0.7408], ["O", "2i", 0.3495, 0.9738, 0.9252], ["O", "2i", 0.3962, 0.3364, 0.5333], ["O", "2i", 0.4464, 0.8105, 0.0894], ["N", "2i", 0.0583, 0.1196, 0.5815], ["N", "2i", 0.1448, 0.4704, 0.6626], ["N", "2i", 0.1895, 0.6025, 0.4663], ["N", "2i", 0.232, 0.1095, 0.4061]], "relaxed_in": "r²SCAN+rVV10", "starting_structure": "a measured one from the Crystallography Open Database"}, "values": {"filled_shells": {"C 2p": {"electrons_per_atom": 2.4, "centre_eV": -5.83, "lower_mark_eV": -9.7, "upper_mark_eV": -2.1}, "H 1s": {"electrons_per_atom": 0.6, "centre_eV": -5.98, "lower_mark_eV": -10.0, "upper_mark_eV": -3.5}, "O 2p": {"electrons_per_atom": 4.6, "centre_eV": -4.07, "lower_mark_eV": -8.0, "upper_mark_eV": -1.3}, "N 2p": {"electrons_per_atom": 3.3, "centre_eV": -5.54, "lower_mark_eV": -10.7, "upper_mark_eV": -1.4}}, "shares_within_0.3_eV_of_the_valence_band_top_percent": {"C 2p": 49, "N 2p": 27, "O 2p": 19, "H 1s": 3, "the rest": 1}, "shares_within_0.3_eV_of_the_conduction_band_bottom_percent": {"C 2p": 73, "O 2p": 21, "H 1s": 1, "the rest": 4}, "shares_of_the_highest_filled_state_percent": {"C 2p": 51, "N 2p": 27, "O 2p": 18, "H 1s": 3, "the rest": 1}, "shares_of_the_lowest_empty_state_percent": {"C 2p": 73, "O 2p": 20, "H 1s": 1, "the rest": 6}}, "ground_state": {"method": "r²SCAN+rVV10", "program": "our DFT code", "energy_above_hull_meV_per_atom": 200, "magnetic_order": "none"}, "notes_on_the_results": {"notes": ["What a shell has below the lowest energy that is counted, as in the 2s bands of N, O and F, is left out, so its count can be short. That limit may run through a band here, so the marks and centres of H 1s and N 2p may depend on it.", "The remaining notes are on the crystal's structure and ground state.", "Its volume ends 7% smaller than in the measured structure from which it began. The calculation leaves out thermal and zero-point expansion."]}, "run_times": {"this_property": ["Our DFT code, r²SCAN+rVV10 single point with density of states (72 atoms, 48 k-points, 320-point k-mesh for the density of states): 2.4 min on 16 vCPUs (AMD EPYC)."]}}